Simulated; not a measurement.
{"formula": "Nb4AlC3", "space_group": "P6_3/mmc", "property": "relaxed structure and ground state", "method": {"name": "PBE", "program": "dft", "in_general": "The crystal is relaxed with density functional theory in a plane-wave PAW code, using PBE, a GGA functional, with spin. DFT starts from a learned potential's guess (PET-MAD or PET-OMat) where that lies near the starting structure, and from the starting structure too where the guess goes far. A few collinear magnetic orders are tried wherever a moment survives, and the relaxation keeps the starting symmetry unless such an order lowers it. All this is at 0 K, for perfectly ordered crystals, without zero-point energy, spin–orbit coupling, a Hubbard U or long-range dispersion forces."}, "values": {"volume_Å3_per_atom": 13.04, "density_g_per_cm3": 6.92, "formation_energy_eV_per_atom": -0.58, "band_gap_eV": 0.0, "magnetic_order": "none"}, "structure": {"cell": {"a": 3.148, "c": 24.308}, "sites": [["Nb", "4e", 0, 0, 0.1568], ["Nb", "4f", "1/3", "2/3", 0.0551], ["Al", "2c", "1/3", "2/3", 0.25], ["C", "2a", 0, 0, 0], ["C", "4f", "1/3", "2/3", 0.6083]], "relaxed_in": "PBE", "starting_structure": "a calculated one from the Materials Project", "before_relaxation": {"space_group": "P6_3/mmc", "cell": {"a": 3.16, "c": 24.365}, "sites": [["Nb", "4e", 0, 0, 0.1572], ["Nb", "4f", "1/3", "2/3", 0.0552], ["Al", "2c", "1/3", "2/3", 0.25], ["C", "2a", 0, 0, 0], ["C", "4f", "1/3", "2/3", 0.6087]]}}, "notes_on_the_results": {"notes": ["Relaxed Nb₄AlC₃: space group P6_3/mmc, 16 atoms in the primitive cell, 13.04 Å³ per atom, 6.92 g/cm³", "Neighbours: Nb1 has 3 C at 2.17 Å, 3 Al at 2.90 Å and 9 Nb (3 at 3.07 and 6 at 3.15 Å). Nb2 has 6 C (3 at 2.23 and 3 at 2.26 Å) and 12 Nb (3 at 3.07, 6 at 3.15 and 3 at 3.24 Å) [NbC₆ octahedron]. Al has 6 Nb at 2.90 Å and 6 Al at 3.15 Å [anticuboctahedron]. C1 has 6 Nb at 2.26 Å. C2 has 6 Nb (3 at 2.17 and 3 at 2.23 Å).", "Formation energy: −0.580 eV per atom, from bcc Nb (space group Im-3m), fcc Al (space group Fm-3m) and graphite (space group P6_3/mmc).", "Magnetism: no moments. No lower state came from starting with parallel spins.", "Band gap (PBE): none, so it is a metal. Its electrons could fill whole bands, but these overlap the next by at least 1.48 eV. The density of states at the Fermi level, averaged over about 0.1 eV, is 0.29 per eV per atom."]}, "run_times": {"this_calculation": ["PBE single point, 5 runs (16 atoms): from 5 s (49 k-points, spin-polarised) to 11 s (242 k-points, spin-polarised, light settings) on 4 vCPUs (AMD EPYC), summing to 44 s.", "PBE relaxation (16 atoms, 288 k-points, 5 steps): 5 s on 16 vCPUs (AMD EPYC).", "PBE single point with band energies (16 atoms, 294 k-points, bands at 116 k-points): 11 s on 16 vCPUs (Intel Xeon).", "Together these used 7.2 vCPU-minutes."]}}